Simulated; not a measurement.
{"formula": "Ca2La2PdPt2", "space_group": "C2/m", "property": "optical response and colour of a metal", "method": {"name": "r²SCAN", "program": "dft", "known_error": "In our tests on 21 metals, its reflectance near 633 nm missed the measured one by 4 percentage points in the median, but by 19 to 28 in copper, TiN and AuAl₂, and in an earlier test by 38 in VN."}, "notes": ["The spectrum is that of independent particles, without local fields or spin–orbit coupling. The free electrons' damping isn't calculated, but taken as 0.1 eV. The transitions between bands are smeared by 0.1 eV, and their lifetimes, which would smooth peaks and dips, are left out.", "A reflectance is a flat surface's at normal incidence, and the colour is that of its mirror reflection in daylight. They and ε are means over polarisations. The film is free-standing and has that mean ε, and the sunlight is AM1.5G. The sphere is far smaller than the wavelength, and a value for a range is a mean over photon energy.", "r²SCAN misplaces the f levels of La, so the transitions from or to them are unreliable.", "The lowest plasmon is taken as the first energy at which ε₁ rises through zero with an ε₂ under 2, or under 5 if that zero is sharp. The strongest peak of energy loss can lie far higher. Over 8 eV ε₁ often grazes zero, so the plasmon can be many eV wide, and another zero could have counted. Its energy hasn't been tested against measurement."], "values": {"unscreened_plasma_energy_of_free_electrons_eV": 2.93, "least_unscreened_plasma_energy_over_polarisations_eV": 2.55, "polarisation_of_plasmon_and_onset": "in the direction in which the crystal conducts best", "lowest_plasmon_eV": 10.36, "interband_onset_eV": null, "reflectance_percent": {"450 nm": 36, "550 nm": 42, "633 nm": 46, "650 nm": 46}, "permittivity_at_633_nm": {"ε1": -1.1, "ε2": 11}, "interband_ε2": {"0.5 eV": 56, "0.75 eV": 42, "1 eV": 32, "1.25 eV": 19, "1.5 eV": 15, "2 eV": 10, "3 eV": 7.8, "5 eV": 7.3}, "plasmonic_quality_−ε1/ε2_at_633_nm": 0.11, "colour_CIELAB": {"L*": 71, "a*": 2, "b*": 7, "C*": 8}, "sunlight_absorbed_by_an_opaque_piece_percent": 47, "daylight_through_a_10_nm_film_percent": 43, "width_of_hyperbolic_range_eV": 0.0, "absorption_of_a_small_sphere_in_water_um2_per_um3": {"400 to 700 nm": 25, "700 to 1350 nm": 8.6}, "mean_interband_ε2_from_800_to_2500_nm": 31}, "structure": {"cell": {"a": 14.548, "b": 3.905, "c": 7.87, "beta": 116.39}, "sites": [["Ca", "4i", 0.2183, 0, 0.287], ["La", "4i", 0.4663, 0, 0.2466], ["Pd", "2a", 0, 0, 0], ["Pt", "4i", 0.1101, 0, 0.5418]], "relaxed_in": "r²SCAN", "starting_structure": "a calculated one from the Alexandria database"}, "ground_state": {"method": "r²SCAN", "program": "dft", "energy_above_hull_meV_per_atom": 82, "magnetic_order": "none"}, "notes_on_the_results": {"notes": ["The free electrons' plasma energy is 2.93 eV (3.4 along b, 2.8 along a and 2.5 perpendicular to the ab plane). The plasmon is given for light polarised in the direction in which the crystal conducts best. That polarisation's ε₁ first rises through zero at 1.85 eV, but with an ε₂ of 9.9 that is too damped to count as a plasmon. The lowest zero that is sharp, or has little loss, is the plasmon at 10.36 eV.", "For light polarised in the direction in which the crystal conducts best, the ε₂ of the transitions between bands is already over 1 at 0.3 eV, the lowest energy that is looked at, so no onset is given. A clear window, in which it stays under 1 just above the plasmon, is looked for only where the plasmon lies under 5 eV.", "At 633 nm, by axis, ε is −3.9 + 9.8i at 37° from c, −0.11 + 11i at 11° from a and 0.59 + 11i along b. Depending on the polarisation, the reflectance runs from 43 to 50%, a contrast of 6 points by the unrounded values.", "The absorption of a small sphere of it in water has no strong, clear peak between 0.5 and 5 eV, but rises to 59 μm² per μm³ by 5 eV. The sphere's plasmon needs ε₁ near −3.5 and a small ε₂.", "From 3.84 eV to 4.63 eV, ε₁ is negative for one polarisation and positive for another, and that is the widest of several such stretches. But to count as hyperbolic it has to be larger in size than ε₂ in both, and no such range is 0.05 eV wide. Within that stretch it comes nearest at 4.24 eV, where ε is −0.80 + 7.0i along b and 1.5 + 5.8i at 39° from a."]}, "run_times": {"this_property": ["r²SCAN single point with independent-particle optics (7 atoms, 324 k-points, 162-point k-mesh for the optics, 153 bands, k·p interpolation between the k-points): 2.0 min on 4 vCPUs (AMD EPYC)."]}}